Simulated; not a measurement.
{"formula": "CsCeCl5", "space_group": "C2/c", "property": "electric field gradients and quadrupole couplings", "method": {"name": "r²SCAN+rVV10", "program": "dft", "known_error": "In our tests on 74 crystals, 83 quadrupole couplings of various elements lay typically 10% from the measured ones, and within 25% four times in five, though small ones can be far off."}, "notes": ["The gradients are for atoms at rest. Vzz is the tensor's principal value of largest size. A coupling is the size of eQVzz/h, for the isotope's tabulated quadrupole moment Q (Stone, IAEA, INDC(NDS)-0833, 2021). A site's number counts its element's sites in the structure's order.", "Spin–orbit coupling is left out, which can move the gradients at and beside Ce. In our tests it moved some heavy elements' by next to nothing, and Bi's in Bi₂Se₃ by over half.", "The remaining notes are on the crystal's structure and ground state.", "The gap of a halide in r²SCAN+rVV10 is typically 25 to 35% too narrow, by our tests."], "caution": "The crystal's structure or ground state is in some doubt; see the notes after the results.", "structure": {"cell": {"a": 12.028, "b": 7.427, "c": 11.139, "beta": 116.5}, "sites": [["Cs", "4e", 0, 0.502, 0.25], ["Ce", "4a", 0, 0, 0], ["Cl", "4e", 0, 0.0132, 0.25], ["Cl", "8f", 0.1438, 0.2771, 0.0636], ["Cl", "8f", 0.1794, 0.2249, 0.5991]], "relaxed_in": "r²SCAN+rVV10", "starting_structure": "a calculated one from the Alexandria database"}, "values": {"sites": {"Cs": {"Vzz_1e21_V_per_m2": -2.19, "asymmetry": 0.18, "isotope": "133Cs", "quadrupole_coupling_size_MHz": 0.181, "highest_NQR_line_MHz": 0.039}, "Ce": {"Vzz_1e21_V_per_m2": 19.0, "asymmetry": 0.45}, "Cl1": {"Vzz_1e21_V_per_m2": 7.3, "asymmetry": 0.35, "Vzz_axis": "along c (towards a neighbouring Ce)", "isotope": "35Cl", "quadrupole_coupling_size_MHz": 14.4, "highest_NQR_line_MHz": 7.36}, "Cl2": {"Vzz_1e21_V_per_m2": 3.2, "asymmetry": 0.6, "Vzz_axis": "towards a neighbouring Ce", "isotope": "35Cl", "quadrupole_coupling_size_MHz": 6.33, "highest_NQR_line_MHz": 3.35}, "Cl3": {"Vzz_1e21_V_per_m2": 3.06, "asymmetry": 0.31, "Vzz_axis": "towards a neighbouring Ce", "isotope": "35Cl", "quadrupole_coupling_size_MHz": 6.04, "highest_NQR_line_MHz": 3.07}}}, "ground_state": {"method": "r²SCAN+rVV10", "program": "dft", "energy_above_hull_meV_per_atom": 57, "magnetic_order": "none"}, "notes_on_the_results": {"notes": ["By Löwdin's projections, Cl1's p orbital along the axis of Vzz holds 1.70 electrons, and the two across it 1.85 each on average; Cl2's p orbital along the axis of Vzz holds 1.71 electrons, and the two across it 1.80 each on average; Cl3's p orbital along the axis of Vzz holds 1.71 electrons, and the two across it 1.81 each on average. These counts move charge from anions to cations, so they compare only between sites with like neighbours, and to about 0.03 electron. In our tests an imbalance of under 0.2 electron followed the gradient poorly.", "The remaining notes are on the crystal's structure and ground state.", "The crystal's relaxation moved far from the starting structure."]}, "run_times": {"this_property": ["r²SCAN+rVV10 single point with electric field gradients (14 atoms, 84 k-points): 40 s on 16 vCPUs (Intel Xeon).", "r²SCAN+rVV10 single point (14 atoms, 84 k-points): 43 s on 16 vCPUs (Intel Xeon).", "Together these used 22 vCPU-minutes."]}}